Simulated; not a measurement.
{"formula": "V2RuGa", "space_group": "Immm", "property": "altermagnetism and spin splitting", "method": {"name": "r²SCAN", "program": "dft", "known_error": "Its classing of a given order agreed with a second analysis for all 137 antiferromagnets in our tests, so it is as sure as the calculated order and structure."}, "notes": ["In the calculated order, spins are opposed in all of the V–V pairs at 2.57 Å and in none at 3.06 Å. The real crystal's pattern can be another."], "caution": "The crystal's structure or ground state is in some doubt; see the notes after the results.", "structure": {"cell": {"a": 3.064, "b": 4.115, "c": 8.557}, "sites": [["V", "4i", 0, 0, 0.239], ["Ru", "2b", 0, 0.5, 0.5], ["Ga", "2d", 0.5, 0, 0.5]], "relaxed_in": "r²SCAN", "starting_structure": "a calculated one from the Alexandria database"}, "values": {"is_altermagnet": false, "largest_spin_moment_within_a_sphere_μB": 0.78}, "ground_state": {"method": "r²SCAN", "program": "dft", "energy_above_hull_meV_per_atom": 86, "magnetic_order": "antiferromagnetic"}, "notes_on_the_results": {"notes": ["It isn't an altermagnet, since a translation takes one spin's atoms to the other's, which makes the two spins' bands the same at every k-point. None of the orders that were searched is one.", "The remaining notes are on the crystal's structure and ground state.", "DFT often gives a metal weak moments that the real one lacks, so this one's may not be real."]}}